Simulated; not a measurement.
{"formula": "K2CuMnBr6", "space_group": "I4/m", "property": "effective masses", "method": {"name": "r²SCAN+U+rVV10 without spin–orbit coupling or phonons, as the bare bands' conductivity masses, averaged over each edge's carriers at 300 K", "program": "The DFT code and BoltzTraP2 26.3.1", "known_error": "We have no test on magnets, whose masses depend strongly on the functional and the U."}, "notes": ["A carrier's mass is the harmonic mean over directions.", "The distance to the next band is the least at one k-point, among the states within 0.1 eV of the edge.", "A density-of-states mass is that of one band with both spins which would hold as many carriers.", "The moments are held in their order, which a real crystal may have lost at 300 K. Another order, even of nearly the same energy, can halve or double a heavy mass.", "Values are capped at 50 mₑ. A heavier mass is only rough, and the interpolation's noise can make it far too light.", "These masses can depend strongly on the U, and with the same U two codes differed by a quarter in one of our tests. Real carriers in such a crystal may hop as small polarons, which are left out.", "Coordinates of k are in the reciprocal axes of the conventional cell.", "The remaining notes are on the crystal's structure and ground state.", "r²SCAN binds monovalent Cu in halides too weakly against divalent Cu and the metal, by 0.3 to 0.5 eV for each Cu atom in our tests against measurement. So it makes the real CuCl, CuBr and CuI unstable, and halides with less Cu too stable.", "r²SCAN+U+rVV10 can choose the wrong magnetic order, or give one to a crystal that really has none."], "caution": "Some of these results are doubtful; see the notes after them.", "structure": {"cell": {"a": 7.042, "c": 11.212}, "sites": [["K", "4d", 0, 0.5, 0.25], ["Cu", "2a", 0, 0, 0], ["Mn", "2b", 0, 0, 0.5], ["Br", "4e", 0, 0, 0.2686], ["Br", "8h", 0.1774, 0.2983, 0]], "relaxed_in": "r²SCAN+U+rVV10 (U = 1.7 eV on Mn)", "starting_structure": "a calculated one from the Open Quantum Materials Database"}, "values": {"electron_mass_mₑ": 0.8, "electron_masses_by_direction_mₑ": {"in the ab plane": 0.54, "along c": "over 50"}, "electron_density_of_states_mass_mₑ": 2.3, "effective_density_of_conduction_states_at_300_K_per_cm3": 8.9e+19, "conduction_bottom_at": "near k = (0.5, 0.01, 0.04)", "distance_to_the_next_conduction_band_of_its_spin_eV": 3.52, "distance_to_the_conduction_bottom_of_the_other_spin_eV": 2.79, "hole_mass_mₑ": 0.76, "hole_masses_by_direction_mₑ": {"in the ab plane": 1.9, "along c": 0.34}, "hole_density_of_states_mass_mₑ": 0.91, "effective_density_of_valence_states_at_300_K_per_cm3": 2.2e+19, "valence_top_at": "Γ", "distance_to_the_next_valence_band_of_its_spin_eV": 0.82, "distance_to_the_valence_top_of_the_other_spin_eV": 0.73}, "ground_state": {"method": "r²SCAN+U+rVV10", "program": "dft", "energy_above_hull_meV_per_atom": 26, "magnetic_order": "ferrimagnetic"}, "notes_on_the_results": {"notes": ["Electrons, whose edge lies at a point near k = (0.5, 0.01, 0.04): 0.54 mₑ in the ab plane and 52 along c, with a harmonic mean of 0.80. Their density-of-states mass, that of one band with both spins which would hold as many carriers as all their valleys do, is 2.33 mₑ. At the edge's own wavevector, the next band of its spin lies 4.09 eV higher. Among the states within 0.1 eV of the edge, that vertical distance falls to about 3.52 eV. The other spin's edge lies about 2.79 eV higher.", "The gap of these bands, 0.16 eV, is well under HSE06's, 1.10, but HSE06 can overstate the gaps of such compounds, so either may be the nearer.", "The real crystal may be a metal, without these band edges.", "The remaining notes are on the crystal's structure and ground state.", "The crystal's relaxation began in space group C2/m with 10 atoms in the primitive cell, and ended within 0.03 Å of the higher symmetry of space group I4/m.", "The gap depends on the magnetic order: on the k-points of the final runs in r²SCAN+U+rVV10, an order with opposed spins at +5.4 meV per Mn has a gap about 0.3 eV wider than the given order's.", "The crystal has moments on Cu, which has no U, and in our tests on such compounds so narrow a gap in r²SCAN+U+rVV10 was typically a seventh of HSE06's."]}, "run_times": {"this_property": ["r²SCAN+U+rVV10 single point with band energies, 6 runs (10 atoms, 175 k-points, spin-polarised): from 16 s (bands at 1 k-point) to 54 s (bands at 106 k-points) on 16 vCPUs, summing to 3.8 min.", "BoltzTraP2, band interpolation and Boltzmann transport (10 atoms, 2 bands, 615 irreducible k-points): 9 s on 4 vCPUs (AMD EPYC).", "Together these used 61 vCPU-minutes."]}}